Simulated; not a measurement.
{"formula": "Ba4OF6", "space_group": "P6_3mc", "property": "refractive index and optical absorption", "method": {"name": "r²SCAN by independent particles, moved to HSE06's gap, without excitons, local fields, phonons or spin–orbit coupling", "program": "dft", "known_error": "In our tests on 54 crystals with direct gaps over 1.2 eV, it missed the refractive index measured below the gap by 3% on average, while Abbe numbers were about a quarter too high, and absorption near the edge was often only half the measured."}, "notes": ["The remaining notes are on the crystal's structure and ground state.", "The gap of a halide in r²SCAN is typically 25 to 35% too narrow, by our tests."], "caution": "The crystal's structure or ground state is in some doubt; see the notes after the results.", "structure": {"cell": {"a": 8.822, "c": 6.568}, "sites": [["Ba", "2b", "1/3", "2/3", 0], ["Ba", "6c", 0.1836, 0.8164, 0.4858], ["O", "2b", "1/3", "2/3", 0.3734], ["F", "6c", 0.1502, 0.8498, 0.079], ["F", "6c", 0.4677, 0.5323, 0.7436]], "relaxed_in": "r²SCAN", "starting_structure": "a calculated one from the Alexandria database"}, "values": {"refractive_index_at_long_wavelengths": 1.6, "electronic_permittivity": 2.55, "refractive_index_at_589_nm": 1.61, "birefringence_at_long_wavelengths": 0.003, "birefringence_at_589_nm": 0.004, "abbe_number": 59, "onset_of_direct_absorption_at_1_per_μm_eV": 5.4, "onset_above_band_gap_eV": 0.13, "onset_of_direct_absorption_at_10_per_μm_eV": 6.33, "direct_absorption_at_589_nm_per_μm": 0, "efficiency_of_an_ideal_solar_cell_0.5_μm_thick_by_direct_absorption_percent": 0.0}, "ground_state": {"method": "r²SCAN", "program": "dft", "energy_above_hull_meV_per_atom": 55, "magnetic_order": "none"}, "notes_on_the_results": {"notes": ["Every transition is moved up by 1.01 eV, which makes the least direct gap 5.35 eV, as in HSE06. The band gap in HSE06 is 5.27 eV, and without phonons nothing is absorbed between the two.", "The transition across r²SCAN's least direct gap, at Γ, is weak: its Kane energy 2|p|²/m is 0.79 eV, as a mean over polarisations (1.0 across c and 0.34 along c). That is summed over the 5 transitions within about 0.03 eV of the lowest. The first transition at that point whose mean Kane energy is 1 eV or more lies 2.47 eV higher.", "Some polarisation reaches 1 per μm at 5.39 eV, and at 5.53 eV all of them do, a spread of 0.14 eV. By axis, it is first reached at 5.39 eV across c and 5.53 eV along c.", "Up to 12 eV, the mean ε₂, smoothed by 0.1 eV, has peaks of 0.42 at 5.7 eV, 0.43 at 6.3 eV, 1.3 at 8.9 eV and 3.7 at 10.5 eV.", "The onsets share the error of HSE06's gap. In our tests on crystals other than halides to which it gave 4 to 6 eV, HSE06 missed 14 measured band gaps by 0.4 eV on average, nearly always too narrow, and 28 edges of absorption by as much, either way.", "The remaining notes are on the crystal's structure and ground state.", "Another structure of this formula, one from the Materials Project in space group P4_2/nmc, lies 30 meV per atom below the crystal."]}, "run_times": {"this_property": ["HSE06 single point with band energies (22 atoms, 3×3×3 k-mesh, bands at 4 k-points): 32 s on 16 vCPUs (AMD EPYC).", "r²SCAN single point with independent-particle optics (22 atoms, 80 k-points, 213 bands, k·p interpolation between the k-points): 1.7 min on 4 vCPUs (AMD EPYC).", "r²SCAN single point with independent-particle optics (22 atoms, 80 k-points, 1 k-point for the optics, 85 empty bands): 50 s on 4 vCPUs (AMD EPYC).", "Together these used 19 vCPU-minutes."]}}